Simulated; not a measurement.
{"formula": "InGaAs2", "space_group": "I-42d", "property": "electric field gradients and quadrupole couplings", "method": {"name": "r²SCAN+rVV10", "program": "dft", "known_error": "In our tests on 74 crystals, 83 quadrupole couplings of various elements lay typically 10% from the measured ones, and within 25% four times in five, though small ones can be far off."}, "notes": ["The gradients are for atoms at rest. Vzz is the tensor's principal value of largest size. A coupling is the size of eQVzz/h, for the isotope's tabulated quadrupole moment Q (Stone, IAEA, INDC(NDS)-0833, 2021).", "Spin–orbit coupling is left out, which can move the gradients at and beside In. In our tests it moved some heavy elements' by next to nothing, and Bi's in Bi₂Se₃ by over half."], "caution": "The crystal's structure or ground state is in some doubt; see the notes after the results.", "values": {"sites": {"In": {"Vzz_1e21_V_per_m2": 1.71, "asymmetry": 0.0, "isotope": "115In", "quadrupole_coupling_size_MHz": 31.8, "highest_NQR_line_MHz": 5.31}, "Ga": {"Vzz_1e21_V_per_m2": -0.56, "asymmetry": 0.0, "isotope": "69Ga", "quadrupole_coupling_size_MHz": 2.3, "highest_NQR_line_MHz": 1.15}, "As": {"Vzz_1e21_V_per_m2": -0.78, "asymmetry": 0.14, "Vzz_axis": "at 87° to its shortest bond (to Ga)", "isotope": "75As", "quadrupole_coupling_size_MHz": 5.87, "highest_NQR_line_MHz": 2.94}}}, "structure": {"cell": {"a": 5.875, "c": 11.656}, "sites": [["In", "4a", 0, 0, 0], ["Ga", "4b", 0, 0, 0.5], ["As", "8d", 0.2757, 0.25, 0.125]], "relaxed_in": "r²SCAN+rVV10", "starting_structure": "a calculated one from the Alexandria database"}, "ground_state": {"method": "r²SCAN+rVV10", "program": "dft", "energy_above_hull_meV_per_atom": 8, "magnetic_order": "none"}, "notes_on_the_results": {"notes": ["By Löwdin's projections, As's p orbital along the axis of Vzz holds 1.26 electrons, and the two across it 1.22 each on average. These counts move charge from anions to cations, so they compare only between sites with like neighbours, and to about 0.03 electron. So small an imbalance says little about the gradient.", "The remaining notes are on the crystal's structure and ground state.", "Only estimates put some other structures of this formula higher, so one may still be lower. They rest partly on a stored DFT result in the DFT code's r²SCAN, shifted by a fit to the scale of the DFT code's r²SCAN+rVV10, and partly on a structure that a learned potential relaxed, and DFT didn't.", "At its size, the gap in r²SCAN+rVV10 is typically 20 to 40% too narrow, by our tests, and can be under half the real one."]}, "run_times": {"this_property": ["r²SCAN+rVV10 single point with electric field gradients (8 atoms, 200 k-points): 20 s on 4 vCPUs (Intel Xeon).", "r²SCAN+rVV10 single point (8 atoms, 200 k-points): 25 s on 4 vCPUs (Intel Xeon).", "Together these used 3.0 vCPU-minutes."]}}